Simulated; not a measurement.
{"formula": "NaPO3NH3", "space_group": "P6_3", "property": "second-order optical susceptibility", "method": {"name": "r²SCAN perturbation theory to third order, for the electrons at low frequency with the ions held", "program": "The DFT code, with our own scripts for the figures over directions", "known_error": "In our tests on 17 crystals with gaps over 1.5 eV in r²SCAN, a main entry was typically 15% from the one measured with infrared light and at worst 3 times it, in NaNO₂, and small entries were far rougher."}, "notes": ["The response has local fields but no excitons, and keeps r²SCAN's own gap, which is about 5.9 eV on its k-mesh, though a mesh can miss the band edges.", "d is half of χ⁽²⁾, in Voigt's notation with x along a and z along c. Symmetry, and Kleinman's at low frequency, gives the entries that aren't listed, and all change sign in the inverted crystal.", "A powder's d is Kurtz and Perry's root mean square over orientations, which ignores phase matching. The largest d is a size, without its sign.", "Miller's ratio is the powder's d over the cube of the mean linear susceptibility.", "The groups that contain hydrogen are held in one orientation here. In a real crystal such groups often turn or are disordered, which can average their share of the effect away.", "The remaining notes are on the crystal's structure and ground state.", "The gap in r²SCAN is typically 20 to 30% too narrow, by our tests."], "values": {"powder_d_pm_per_V": 0.56, "largest_d_with_pump_and_harmonic_polarised_alike_pm_per_V": 0.7, "light_polarised_for_that_d": "at θ = 32° from z, at any φ", "d_pm_per_V": {"d33": -0.66, "d31": -0.41}, "refractive_indices_for_light_polarised": {"across c": 1.564, "along c": 1.53}, "miller_ratio_pm_per_V": 0.198}, "structure": {"cell": {"a": 5.743, "c": 5.995}, "sites": [["Na", "2a", 0, 0, 0], ["P", "2b", "1/3", "2/3", 0.1901], ["O", "6c", 0.1495, 0.3739, 0.2485], ["N", "2b", "1/3", "2/3", 0.8923], ["H", "6c", 0.1549, 0.6473, 0.8314]], "relaxed_in": "r²SCAN", "starting_structure": "a calculated one from the Materials Project"}, "ground_state": {"method": "r²SCAN", "program": "dft", "energy_above_hull_meV_per_atom": 0, "magnetic_order": "none"}, "run_times": {"this_property": ["r²SCAN DFPT Raman tensors and χ⁽²⁾ with their ground state (18 atoms, 3×3×3 k-mesh, 4×4×4 k-mesh for the density and further k-points of its own for the field's response): 18 s on 16 vCPUs (AMD EPYC)."]}}